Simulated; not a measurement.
{"formula": "TiRh8Sn2", "space_group": "Immm", "property": "Bader charges", "method": {"name": "r²SCAN, with Bader's analysis of the density", "program": "our DFT code", "known_error": "In our tests on over 100 crystals, our DFT code's and VASP's mean charges of an element differed by 0.01 e in the median, and by about 0.3 e at most, in perchlorates, where our DFT code's match a calculation with all the electrons."}, "notes": ["Sites are numbered by element in the order of the structure's list, and are given only where an element's atoms differ by 0.05 e or more.", "A Bader charge is not an oxidation state: in a salt it's usually smaller, and in an alloy it also counts how the atoms share the space.", "Our own script averages the atoms' charges, and gives any maximum of the density on a bond between two like atoms of a non-metal or metalloid to those atoms.", "Electrons between the atoms, as in an electride, count as an atom's unless the density has a maximum there.", "The values leave out spin–orbit coupling."], "values": {"mean_charges_e": {"Ti": 1.56, "Rh": -0.38, "Sn": 0.73}, "charges_of_unlike_sites_e": {"Rh1": -0.46, "Rh2": -0.32, "Rh3": -0.37}, "mean_basin_volumes_Å3": {"Ti": 8.8, "Rh": 16.2, "Sn": 17.0}}, "structure": {"cell": {"a": 3.849, "b": 7.637, "c": 11.718}, "sites": [["Ti", "2a", 0, 0, 0], ["Rh", "4h", 0, 0.2674, 0.5], ["Rh", "4j", 0.5, 0, 0.1659], ["Rh", "8l", 0, 0.2418, 0.1689], ["Sn", "4i", 0, 0, 0.3486]], "relaxed_in": "r²SCAN", "starting_structure": "a calculated one from the Alexandria database"}, "ground_state": {"method": "r²SCAN", "program": "our DFT code", "energy_above_hull_meV_per_atom": 79, "magnetic_order": "none"}, "run_times": {"this_property": ["Our DFT code, r²SCAN single point with Bader charges (11 atoms, 540 k-points): 78 s on 4 vCPUs (Intel Xeon)."]}}